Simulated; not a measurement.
{"formula": "NbC", "space_group": "Fm-3m", "property": "dilute substitutional solute", "of": {"solute": "O", "on_the_site_of": "C"}, "method": {"name": "r²SCAN supercell, relaxed in a fixed cell and corrected for its strain", "program": "dft", "known_error": "In pure non-magnetic metals, plain r²SCAN missed 22 measured heats of solution by 0.13 eV on average and up to 0.5, 32 changes of volume by 0.6 Å³ and up to 3.8, with transition metals' the worst, and 18 bindings with a vacancy by 0.07 eV and up to 0.2, and all three heats at saturation were 0.3 to 0.7 eV too high; no compound was checked."}, "notes": ["One atom of O took the place of one of C in a supercell of 54 atoms that repeats every 9.5 Å, and the atoms were relaxed in the fixed cell."], "structure": {"cell": {"a": 4.482}, "sites": [["Nb", "4a", 0, 0, 0], ["C", "4b", 0.5, 0.5, 0.5]], "relaxed_in": "r²SCAN", "starting_structure": "a measured one from the Crystallography Open Database"}, "values": {"replaces": "C", "heat_of_solution_from_its_element_eV": -3.2, "chemical_potential_of_the_replaced_atom_for_that_heat_from_its_element_eV": 0.0, "heat_of_solution_at_saturation_eV": 0.35, "change_of_volume_Å3_per_solute_atom": 0.8, "strongest_binding_with_a_neighbouring_vacancy_that_is_not_rare_at_that_chemical_potential_eV": -0.32, "that_vacancy_is_of": "C"}, "ground_state": {"method": "r²SCAN", "program": "dft", "energy_above_hull_meV_per_atom": 7, "magnetic_order": "none"}, "notes_on_the_results": {"notes": ["Its heat of solution on C is −3.20 eV, counted from O₂ molecules, so dissolving it gives off heat. That is for the growth of the host that favours the solute most, with a chemical potential, counted from the element at 0 K, of 0.00 eV for C, in equilibrium with elemental C. At saturation the heat on C is 0.35 eV, with chemical potentials, counted from the elements at 0 K, of −3.55 eV for O and 0.00 eV for C, in equilibrium with elemental C, solid Nb₆C₅ (structure by analogy) and solid NbO₂ from the Materials Project. That heat depends on how stable solid Nb₆C₅ really is, for which only a predicted structure was used. The higher the heat at saturation, the less dissolves there. The other elements' sites weren't calculated, and may be cheaper.", "Relaxing moves the nearest atoms: 6 Nb by 0.12 Å outwards. The O stays on the site, and as nearest neighbours has 6 Nb at 2.36 Å. By the cell's stress and the host's bulk modulus, each atom of O would swell the crystal by 0.8 Å³, or 7% of a mean atom's volume. This state has no moments, and no run started with one on the solute.", "Its binding energy with a vacancy of C at 3.17 Å is −0.32 eV, so they repel. There the O, which is on C, moves 0.01 Å towards the empty site. With other neighbours it is 0.83 eV for Nb at 2.24 Å. Each is counted from the solute and the vacancy in cells of their own, with every cell corrected for its strain. A lone vacancy takes 0.23 eV on C and 2.91 eV on Nb, in the growth for which the heat of solution is given. A kind that takes over 0.3 eV more than the cheapest is rare, and its binding doesn't count.", "No site between the atoms was calculated. Each cell was relaxed again after the O, or a lone vacancy's neighbour, had been pushed 0.3 Å off its place, so that no symmetry could hold it. That gained no more than 0.02 eV. A lower form may still have been missed. Zero-point motion and the entropy of vibrations are left out."]}, "run_times": {"this_property": ["Choice of a supercell: 3 s on 16 vCPUs (Intel Xeon).", "r²SCAN single point (2 atoms, 18×18×18 k-mesh): 5 s on 4 vCPUs (AMD EPYC).", "r²SCAN single point, 2 runs (2 atoms, 18×18×18 k-mesh): 5 s each on 4 vCPUs (AMD EPYC).", "r²SCAN single point, 12 runs: from 10 s (53 atoms, 3×3×3 k-mesh, spin-polarised) to 65 s (53 atoms, 6×6×6 k-mesh) on 16 vCPUs (AMD EPYC), summing to 5.5 min.", "r²SCAN relaxation in a fixed cell, 15 runs (3×3×3 k-mesh): from 9 s (54 atoms, 5 steps) to 45 s (53 atoms, 6 steps) on 16 vCPUs (AMD EPYC), summing to 6.0 min.", "Together these used 3.1 vCPU-hours.", "Its runs, timed or not, include those on the perfect crystal, but not any shared ones behind its elements' energies and its competing phases."]}}